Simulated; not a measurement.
{"formula": "CsTiBr4", "space_group": "C2/c", "property": "magnetic ground state among collinear orders", "method": {"name": "r²SCAN+U+rVV10 (U = 1.4 eV on Ti)", "program": "dft", "known_error": "On oxides and halides with a U in our tests, it told rightly whether a magnet has a net moment or is an antiferromagnet in 158 of 184, missed measured ordered moments by 0.3 μB on average, and gave an order to 10 of 11 that really have none. Its competing phases and elements may have used any of our builds. Put on one zero, their energies agreed within 0.13 meV per atom in nine of ten, but about one magnetic run in fifty ended in another state."}, "notes": ["The moments are spins alone, and a site's is that within a sphere whose radius is about 0.4 of its atom's shortest bond.", "In our tests on five chlorides and bromides, the gap in r²SCAN with a U was up to 1.5 eV too narrow.", "A U can give moments to a compound with one d electron that really has none, as it does the metal SrVO₃, and VO₂, whose ions really pair."], "caution": "Some of these results are doubtful; see the notes after them.", "structure": {"cell": {"a": 8.478, "b": 13.867, "c": 7.964, "beta": 106.66}, "sites": [["Cs", "4e", 0, 0.167, 0.25], ["Ti", "4e", 0, 0.4897, 0.25], ["Br", "8f", 0.0055, 0.3717, 0.5287], ["Br", "8f", 0.1977, 0.0405, 0.6619]], "relaxed_in": "r²SCAN+U+rVV10 (U = 1.4 eV on Ti)", "starting_structure": "a calculated one from the Alexandria database"}, "values": {"magnetic_order": "ferromagnetic", "kind_of_order_is_decided_in_this_method": false, "net_moment_μB_per_formula_unit": 1.0, "magnetisation_T": 0.052, "site_moments_μB": {"Ti": 0.88}, "list_of_orders": [{"order": "spins opposed in none of the Ti–Ti pairs at 3.99 Å and half at 8.13 Å", "energy_meV_per_magnetic_atom": -0.1}, {"order": "parallel spins", "energy_meV_per_magnetic_atom": 0}, {"order": "spins opposed in none of the Ti–Ti pairs at 3.99 Å and all at 8.13 Å", "energy_meV_per_magnetic_atom": 0.0}, {"order": "spins opposed in half of the Ti–Ti pairs at 3.99 Å and half at 8.13 Å", "energy_meV_per_magnetic_atom": 2.8}, {"order": "spins opposed in all of the Ti–Ti pairs at 3.99 Å and none at 8.13 Å", "energy_meV_per_magnetic_atom": 6.9}]}, "ground_state": {"method": "r²SCAN+U+rVV10", "program": "dft", "energy_above_hull_meV_per_atom": 82}, "notes_on_the_results": {"notes": ["By their coarse meshes of k-points, the list's energies can be several meV off.", "The crystal's relaxation moved far from the starting structure.", "The magnetic order is undecided, since the lowest states are too close to rank with confidence. One of them has opposed spins and no net moment, and the values are for another.", "No state is clearly lower than this one, of those found from 15 collinear starts. The list's distances and energies, per Ti, are from rougher runs with fewer k-points, on the structure relaxed from parallel spins. With the full k-points, and relaxed only where that promised a gain, the best other state lies 0.1 meV per Ti lower. That is so slight that parallel spins are shown by convention. In the rougher runs, an opposed order at +2.9 meV per Ti has a gap in r²SCAN+U+rVV10 that is 0.06 eV wider than parallel spins'. The list leaves out further states, from +2.9 up.", "The electrons with a U may settle in several states, and this is the lowest that a search found in this cell."]}}